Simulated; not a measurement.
{"formula": "Si2CN4", "space_group": "Aea2", "property": "a dopant's or impurity's charge states, levels and formation energy", "of": {"defect": "Sb on C's site"}, "series": ["Guests on C's site in Si2CN4 (Aea2)", "Sb on C's site in different crystals"], "results": {"r²SCAN": {"method": {"name": "r²SCAN supercell at one k-point, searched from several starting structures in PBEsol, corrected for its size, and set against HSE06's band edges, with the energies of the states that are stable or nearly so from a larger supercell of 168 atoms", "program": "VASP 6.6.1 for the supercells and the alignment of the band edges, and our DFT code for the host's permittivities, gap in HSE06 and competing phases, with our own scripts for the search, the relaxations and the size correction", "known_error": "As it's run here, 16 levels of single donors were 0.12 eV from measured ones on average, or 39% of their mean depth. It gave no value for 4 more, which may be the harder ones. The tests of the method as it's run here weren't blind: the calculation, and our rules for which values count, were refined after results on those cases had been seen, though nothing was fitted to them. With earlier builds and no larger supercell, a blind test missed our pass mark on 20 donors, whose depths were 0.15 eV from measured ones on average (75% of the mean depth). Localised holes have come out as much as 0.8 eV too deep, which for Zn in Ga₂O₃ was 108% of the measured depth. Formation energies were checked only for 8 interstitial 3d metals in Si, and were 0.43 eV (16%) from measured ones on average, and mostly too low.", "formation_energies": "They are VASP's, all raised by 0.01 eV, which is our DFT code's difference from it on single points at a charge of −1, each with its own elements. That is because VASP's PAW files here are lighter."}, "values": {"host_band_gap_in_HSE06_eV": 5.77, "stable_charges": [0, -1, -2, -3], "further_charges_may_be_stable": true, "transition_levels": [{"charges": "0/-1", "rests_on": "the carrier's orbital in the distorted cell without it, which avoids self-interaction", "above_valence_band_eV": 2.39, "below_conduction_band_eV": 3.39, "kind": "hole localised at the defect"}, {"charges": "-1/-2", "above_valence_band_eV": 4.96, "below_conduction_band_eV": 0.82}, {"charges": "-2/-3", "above_valence_band_eV": 5.04, "below_conduction_band_eV": 0.73}], "formation_energy_with_fermi_level_at_valence_band_top_eV": {"0": 3.5, "-1": 5.88, "-2": 10.84, "-3": 15.88}, "formation_energy_with_fermi_level_in_mid_gap_eV": 3.0, "growth_for_these_energies": {"chemical_potentials_from_elements_at_0_K_eV": {"Sb": 0.0, "C": 0.0}, "in_equilibrium_with": ["the phases into which the crystal would decompose, in its place", "elemental C", "elemental Sb"]}, "unpaired_electrons": {"0": 1, "-1": 0, "-2": 1, "-3": 0}, "capture_of_a_carrier": {"charge_before": 0, "captures": "electron", "zero_phonon_line_eV": 3.39, "relaxation_energy_eV": 0.62, "mean_phonon_energy_meV": 86, "huang_rhys_factor": 7.2, "classical_barrier_to_nonradiative_capture_eV": 3.11, "emission_peak_if_radiative_eV": 2.77, "emission_width_at_300_K_eV": 0.56}}, "bader_charges": {"method": "Bader's partition of r²SCAN's density in our DFT code, on VASP's structures and spins, in units of e. They are usually much smaller than formal charges.", "by_the_cell's_charge": {"+1": {"guest": 1.7, "atom_that_it_replaces": 1.94, "nearest_neighbours": [{"element": "N", "count": 2, "mean_charge": -1.38, "in_the_perfect_crystal": -1.81}]}, "−1": {"guest": 1.44, "atom_that_it_replaces": 1.94, "nearest_neighbours": [{"element": "N", "count": 2, "mean_charge": -1.87, "in_the_perfect_crystal": -1.81}]}, "−2": {"guest": 0.99, "atom_that_it_replaces": 1.94, "nearest_neighbours": [{"element": "N", "count": 2, "mean_charge": -2.01, "in_the_perfect_crystal": -1.81}]}, "−3": {"guest": 1.27, "atom_that_it_replaces": 1.94, "nearest_neighbours": [{"element": "C", "count": 1, "mean_charge": 1.07, "in_the_perfect_crystal": 1.94}, {"element": "N", "count": 2, "mean_charge": -2.03, "in_the_perfect_crystal": -1.81}]}}}, "second_code": {"method": "Our DFT code repeated the stable states in r²SCAN as single points on VASP's structures and spins, with its own PAW files and its own energies of the elements. It then searched each for a lower electronic state, with the spin free and the atoms held. The structures, the band edges, any change in a larger supercell and any hydrogen-like estimate are taken from the first calculation, so those aren't checked. For a localised carrier only the closed shell at its structure was repeated, since its energy is taken from that.", "levels_above_valence_band": {"(0/−1)": {"VASP_eV": 2.39, "dft_eV": 2.39, "difference_as_percent_of_the_gap": 0.0}, "(−1/−2)": {"VASP_eV": 4.96, "dft_eV": 4.97, "difference_as_percent_of_the_gap": 0.2}, "(−2/−3)": {"VASP_eV": 5.04, "dft_eV": 5.04, "difference_as_percent_of_the_gap": -0.1}}, "formation_energy_from_the_elements_in_mid_gap": {"VASP_eV": 2.98, "dft_eV": 3.0, "difference_as_percent": 0.4}, "search_by_charge": {"+1": "It found no state more than 0.05 eV lower.", "−1": "It found no state more than 0.05 eV lower.", "−2": "It found no state more than 0.05 eV lower.", "−3": "It found no state more than 0.05 eV lower."}}, "g0w0": {"method": "Our DFT code ran G₀W₀ from r²SCAN, without spin–orbit coupling, on the host's own cell, with a k-mesh of 3×3×3, and on the defect's closed shells, with the supercell's 84 sites and one k-point. A closed shell's quasiparticle gives the level with the atoms held, and our own code corrects that for the cell's size, taking its charge as a point. VASP's energy of the relaxation that follows is added where an electron leaves, and subtracted where one arrives. A level that takes several electrons at once is the mean of its steps. These levels weren't converged in the cell's size or checked against measurements, and a d or f level can depend strongly on the functional from which G₀W₀ starts.", "host's_gap_eV": 7.07, "levels": {"(−1/−2)": {"r²SCAN's_level_as_percent_of_HSE06's_gap": 86, "G₀W₀'s_level_above_its_valence_band_eV": 5.58, "as_percent_of_its_gap": 79, "steps": [{"from_charge": -1, "to_charge": -2, "G₀W₀'s_level_with_the_atoms_held_eV": 6.73, "r²SCAN's_relaxation_energy_eV": 1.14}]}, "(−2/−3)": {"r²SCAN's_level_as_percent_of_HSE06's_gap": 87, "G₀W₀'s_level_above_its_valence_band_eV": 5.64, "as_percent_of_its_gap": 80, "steps": [{"from_charge": -3, "to_charge": -2, "G₀W₀'s_level_with_the_atoms_held_eV": 4.51, "r²SCAN's_relaxation_energy_eV": 1.09, "change_in_a_larger_supercell_eV": 0.05}]}}}}, "HSE06": {"method": {"name": "HSE06 supercell at one k-point, with the atoms relaxed from where r²SCAN left them after a search in PBEsol, and also from where the other hybrid did, and corrected for its size, with r²SCAN's changes of energy in a larger supercell of 168 atoms", "program": "Our DFT code, after the semilocal runs in VASP 6.6.1, with our own scripts for the search, the relaxations and the size correction", "known_error": "As it's run here, 19 levels of single donors were 0.10 eV from measured ones on average, or 32% of their mean depth. It gave no value for 1 more, which may be the harder ones. The tests of the method as it's run here weren't blind: the calculation, and our rules for which values count, were refined after results on those cases had been seen, though nothing was fitted to them. With an earlier build of VASP, no larger supercell and the atoms held, a blind test missed our pass mark on 20 donors, whose depths were 0.13 eV from measured ones on average (59% of the mean depth). It usually binds a localised hole less deeply than the study in r²SCAN does."}, "values": {"host_band_gap_eV": 5.78, "stable_charges": null, "transition_levels": [{"charges": "+1/0", "above_valence_band_eV": null, "below_conduction_band_eV": null}, {"charges": "0/-1", "above_valence_band_eV": 1.96, "below_conduction_band_eV": 3.82}, {"charges": "-1/-2", "above_valence_band_eV": 4.97, "below_conduction_band_eV": 0.81}, {"charges": "-2/-3", "above_valence_band_eV": 4.98, "below_conduction_band_eV": 0.8}], "capture_of_a_carrier": {"charge_before": 0, "captures": "electron", "zero_phonon_line_eV": 3.82, "relaxation_energy_eV": 0.7, "mean_phonon_energy_meV": 93, "huang_rhys_factor": 7.5, "classical_barrier_to_nonradiative_capture_eV": 3.51, "emission_peak_if_radiative_eV": 3.12, "emission_width_at_300_K_eV": 0.61}}}, "DD-RSH-CAM": {"method": {"name": "DD-RSH-CAM supercell at one k-point, with the atoms relaxed from where r²SCAN left them after a search in PBEsol, and also from where the other hybrid did, and corrected for its size, with r²SCAN's changes of energy in a larger supercell of 168 atoms", "program": "Our DFT code, after the semilocal runs in VASP 6.6.1, with our own scripts for the search, the relaxations and the size correction", "known_error": "As it's run here, 20 levels of single donors were 0.15 eV from measured ones on average, or 50% of their mean depth, and mostly too deep. The tests of the method as it's run here weren't blind: the calculation, and our rules for which values count, were refined after results on those cases had been seen, though nothing was fitted to them. With an earlier build of VASP, no larger supercell and the atoms held, a blind test missed our pass mark on 17 donors, whose depths were 0.19 eV from measured ones on average (79% of the mean depth). Localised holes have come out over 1 eV too deep, which for Li in MgO is over 150% of the measured depth."}, "values": {"host_band_gap_eV": 7.46, "stable_charges": null, "transition_levels": [{"charges": "+1/0", "above_valence_band_eV": null, "below_conduction_band_eV": null}, {"charges": "0/-1", "above_valence_band_eV": 3.06, "below_conduction_band_eV": 4.39}, {"charges": "-1/-3", "above_valence_band_eV": 6.04, "below_conduction_band_eV": 1.42}], "capture_of_a_carrier": {"charge_before": 0, "captures": "electron", "zero_phonon_line_eV": 4.39, "relaxation_energy_eV": 0.77, "mean_phonon_energy_meV": 96, "huang_rhys_factor": 8.0, "classical_barrier_to_nonradiative_capture_eV": 4.29, "emission_peak_if_radiative_eV": 3.63, "emission_width_at_300_K_eV": 0.65}}}}, "agreement": "This defect has no settled list of stable charges in HSE06 or DD-RSH-CAM, so the functionals aren't compared on those, or on whether it has donor or acceptor levels. Of the levels that can be compared, (0/−1) differs most: r²SCAN, HSE06 and DD-RSH-CAM put it 41%, 34% and 41% of the way up their gaps, and differ by 7% of the gap. Levels that aren't settled in HSE06 and DD-RSH-CAM are left out of this comparison, and may differ more. These results aren't independent: the hybrids start from r²SCAN's structures and spins, or from each other's, and try no other charge, and r²SCAN takes HSE06's band edges.", "formation_energy_from_the_elements_in_mid_gap": {"about": "The guest comes from its element at 0 K, and any atom that it replaces returns to its own, so no compound limits their chemical potentials. The Fermi level is in the middle of HSE06's gap, and each method has its own lowest charge there. The elements have r²SCAN's structures and magnetic orders in each method, but for weak moments and moves worth under 0.05 eV, and any change that r²SCAN found in a larger supercell is added in each, except as the notes on HSE06 say. Unless it's noted otherwise, the r²SCAN and rev-vdW-DF2 values are VASP's, shifted by our DFT code's difference from it on single points in r²SCAN. The HSE06 value comes from the same code and supercells as its levels, with no dispersion forces. The rev-vdW-DF2 value comes from single points in VASP on r²SCAN's structures and spins, at each charge within 0.5 eV of the lowest in r²SCAN. HSE06's and rev-vdW-DF2's formation energies haven't been checked against measurements.", "r²SCAN": {"program": "VASP, shifted towards our DFT code", "charge": -1, "energy_eV": 3.0}, "HSE06": {"no_value": "It isn't settled in this method."}, "rev-vdW-DF2": {"program": "VASP, shifted towards our DFT code", "charge": -1, "energy_eV": 2.82}, "agreement": {"on_the_sign": "they agree", "spread_eV": 0.18, "spread_as_percent_of_the_mean_size": 6}}, "explaining_quantities": {"about": "These are for the first supercell, and the charges that came out stable, except those whose energy is only an estimate. Each functional relaxes from the last one's structure, and stops once it's predicted to gain under 8 meV more (16 in r²SCAN, after its first step), so distances may be a few hundredths of an Å off its own minimum, or still the last one's. One k-point can split bonds that should be equal, by as much as 6% for a soft centre in a narrow gap, and so a splitting of that size doesn't show a real distortion. A guest's move off its site may be false too. Orbitals are Kohn–Sham ones at the supercell's one k-point, which misses the band edges, and count from that functional's own valence-band top with no correction for the cell's charge, so they aren't transition levels. The nearest atoms needn't all be bonded.", "host_band_edges_on_r²SCAN's_structure_with_the_mean_potentials_aligned": {"r²SCAN": {"valence_band_top_eV": 0.0, "conduction_band_bottom_eV": 4.94}, "HSE06": {"valence_band_top_eV": -0.61, "conduction_band_bottom_eV": 5.17}}, "host_static_permittivity_in_r²SCAN_principal_values": [5.0, 5.1, 8.9], "r²SCAN": {"moments_and_shares": "within VASP's atomic spheres", "nearest_atoms_of_the_replaced_atom_Å": {"N": [1.21, 1.21]}, "by_charge": {"+1": {"is_settled": false, "nearest_atoms_Å": {"N": [1.94, 1.99]}, "guest_off_its_site_Å": 1.44, "largest_move_of_a_host_atom_Å": 0.38, "the_cell's_moment_μB": 2, "moment_on_the_guest_μB": -0.03, "highest_filled_orbital": {"eV": -0.08, "percent_on_the_guest": 0}, "lowest_empty_orbital": {"eV": 0.92, "percent_on_the_guest": 9}}, "0": {"nearest_atoms_Å": {"N": [1.88, 1.89]}, "guest_off_its_site_Å": 0.94, "largest_move_of_a_host_atom_Å": 0.36, "percent_of_the_trapped_carrier_on_the_guest": 24}, "-1": {"nearest_atoms_Å": {"N": [1.92, 1.92]}, "guest_off_its_site_Å": 0.96, "largest_move_of_a_host_atom_Å": 0.37, "the_cell's_moment_μB": 0, "highest_filled_orbital": {"eV": 1.19, "percent_on_the_guest": 22}, "lowest_empty_orbital": {"eV": 4.11, "percent_on_the_guest": 50}}, "-2": {"nearest_atoms_Å": {"N": [1.97, 2.08]}, "guest_off_its_site_Å": 1.25, "largest_move_of_a_host_atom_Å": 1.34, "the_cell's_moment_μB": 1, "moment_on_the_guest_μB": 0.27, "highest_filled_orbital": {"eV": 3.04, "percent_on_the_guest": 52}, "lowest_empty_orbital": {"eV": 4.29, "percent_on_the_guest": 53}}, "-3": {"nearest_atoms_Å": {"N": [1.94, 2.1], "C": [2.32]}, "guest_off_its_site_Å": 0.99, "largest_move_of_a_host_atom_Å": 1.09, "the_cell's_moment_μB": 0, "highest_filled_orbital": {"eV": 2.58, "percent_on_the_guest": 24}, "lowest_empty_orbital": {"eV": 5.0, "percent_on_the_guest": 3}}}}, "HSE06": {"moments_and_shares": "Hirshfeld's and Voronoi's, in our DFT code", "nearest_atoms_of_the_replaced_atom_Å": {"N": [1.2, 1.2]}, "by_charge": {"+1": {"is_settled": false, "nearest_atoms_Å": {"N": [1.94, 1.99]}, "guest_off_its_site_Å": 1.48, "largest_move_of_a_host_atom_Å": 0.53, "the_cell's_moment_μB": 2, "moment_on_the_guest_μB": 0.1, "highest_filled_orbital": {"eV": -0.09, "percent_on_the_guest": 0}, "lowest_empty_orbital": {"eV": 1.87, "percent_on_the_guest": 10}}, "0": {"is_settled": false, "nearest_atoms_Å": {"N": [1.94, 1.94]}, "guest_off_its_site_Å": 1.08, "largest_move_of_a_host_atom_Å": 0.32, "the_cell's_moment_μB": 1, "moment_on_the_guest_μB": -0.15, "highest_filled_orbital": {"eV": 0.37, "percent_on_the_guest": 22}, "lowest_empty_orbital": {"eV": 2.2, "percent_on_the_guest": 3}}, "-1": {"is_settled": false, "nearest_atoms_Å": {"N": [1.9, 1.9]}, "guest_off_its_site_Å": 0.95, "largest_move_of_a_host_atom_Å": 0.37, "the_cell's_moment_μB": 0, "highest_filled_orbital": {"eV": 1.31, "percent_on_the_guest": 24}, "lowest_empty_orbital": {"eV": 5.05, "percent_on_the_guest": 45}}, "-2": {"is_settled": false, "nearest_atoms_Å": {"N": [1.95, 2.05]}, "guest_off_its_site_Å": 1.26, "largest_move_of_a_host_atom_Å": 1.33, "the_cell's_moment_μB": 1, "moment_on_the_guest_μB": 0.59, "highest_filled_orbital": {"eV": 3.37, "percent_on_the_guest": 51}, "lowest_empty_orbital": {"eV": 5.2, "percent_on_the_guest": 46}}, "-3": {"is_settled": false, "nearest_atoms_Å": {"N": [1.94, 2.09], "C": [2.29]}, "guest_off_its_site_Å": 1.02, "largest_move_of_a_host_atom_Å": 1.1, "the_cell's_moment_μB": 0, "highest_filled_orbital": {"eV": 2.67, "percent_on_the_guest": 24}, "lowest_empty_orbital": {"eV": 5.88, "percent_on_the_guest": 2}}}}, "DD-RSH-CAM": {"moments_and_shares": "Hirshfeld's and Voronoi's, in our DFT code", "nearest_atoms_of_the_replaced_atom_Å": {"N": [1.19, 1.19]}, "by_charge": {"+1": {"is_settled": false, "nearest_atoms_Å": {"N": [1.93, 1.99]}, "guest_off_its_site_Å": 1.43, "largest_move_of_a_host_atom_Å": 0.4, "the_cell's_moment_μB": 2, "moment_on_the_guest_μB": 0.06, "highest_filled_orbital": {"eV": -0.11, "percent_on_the_guest": 0}, "lowest_empty_orbital": {"eV": 3.65, "percent_on_the_guest": 17}}, "0": {"is_settled": false, "nearest_atoms_Å": {"N": [1.93, 1.93]}, "guest_off_its_site_Å": 1.05, "largest_move_of_a_host_atom_Å": 0.34, "the_cell's_moment_μB": 1, "moment_on_the_guest_μB": -0.26, "highest_filled_orbital": {"eV": 0.47, "percent_on_the_guest": 26}, "lowest_empty_orbital": {"eV": 4.23, "percent_on_the_guest": 4}}, "-1": {"is_settled": false, "nearest_atoms_Å": {"N": [1.88, 1.88]}, "guest_off_its_site_Å": 0.93, "largest_move_of_a_host_atom_Å": 0.36, "the_cell's_moment_μB": 0, "highest_filled_orbital": {"eV": 1.5, "percent_on_the_guest": 28}, "lowest_empty_orbital": {"eV": 6.63, "percent_on_the_guest": 45}}, "-3": {"is_settled": false, "nearest_atoms_Å": {"N": [1.92, 2.07], "C": [2.27]}, "guest_off_its_site_Å": 1.03, "largest_move_of_a_host_atom_Å": 1.08, "the_cell's_moment_μB": 0, "highest_filled_orbital": {"eV": 2.94, "percent_on_the_guest": 27}, "lowest_empty_orbital": {"eV": 7.56, "percent_on_the_guest": 2}}}}}, "structure": {"host": {"relaxed_in": "r²SCAN", "relaxed_by": "our DFT code", "cell": {"a": 5.467, "b": 13.926, "c": 4.85}, "sites": [["Si", "8b", 0.097, 0.2023, 0], ["C", "4a", 0, 0, 0.0491], ["N", "8b", 0.0282, 0.0856, 0.0553], ["N", "8b", 0.1257, 0.228, 0.6543]], "starting_structure": "a calculated one from the Materials Project"}, "defect_in_r²SCAN": {"supercell_vectors_Å": [[10.935, 0.0, 0.0], [5.467, -6.963, -7.274], [5.467, 6.963, -7.274]], "the_16_nearest_atoms_from_the_guest_by_charge_Å": {"+1, not settled": [["N", -0.06, 1.59, 1.11], ["N", -0.21, -1.13, 1.63], ["N", -2.36, -0.84, -0.81], ["C", 2.75, 0.33, -1.07], ["C", -2.82, 0.29, -0.99], ["Si", -0.66, -2.74, 1.2], ["N", 2.84, -0.87, -0.99], ["N", 2.54, 1.52, -1.03], ["N", -0.8, -2.99, -0.5], ["Si", 0.42, 3.23, 1.16], ["C", -0.09, 0.29, -3.46], ["N", -0.23, -0.91, -3.43], ["N", -3.11, 1.44, -1.06], ["N", 0.61, 3.5, -0.53], ["Si", -2.28, -2.53, -1.23], ["N", 0.06, 1.49, -3.38]], "0": [["N", 0.08, 1.47, 1.17], ["N", -0.07, -1.47, 1.18], ["Si", 0.54, 3.02, 0.73], ["Si", -0.53, -3.02, 0.73], ["C", -2.78, -0.06, -1.52], ["C", 2.79, 0.03, -1.51], ["N", 2.57, 1.21, -1.42], ["N", -2.6, -1.25, -1.41], ["N", -2.88, 1.14, -1.52], ["N", 0.73, 3.27, -0.97], ["N", -0.71, -3.28, -0.97], ["N", 2.93, -1.17, -1.51], ["C", 0.0, -0.01, -3.87], ["N", 0.1, 1.19, -3.8], ["Si", 2.22, 2.86, -1.71], ["Si", -2.22, -2.89, -1.71]], "-1": [["N", 0.17, 1.42, 1.28], ["N", -0.16, -1.42, 1.29], ["Si", -0.53, -2.93, 0.77], ["Si", 0.54, 2.93, 0.77], ["C", 2.83, 0.04, -1.51], ["C", -2.84, -0.07, -1.52], ["N", 2.67, 1.24, -1.45], ["N", -2.71, -1.27, -1.43], ["N", -0.72, -3.25, -0.94], ["N", 0.73, 3.26, -0.94], ["N", -2.94, 1.13, -1.52], ["N", 2.98, -1.16, -1.5], ["C", 0.0, -0.01, -3.86], ["N", 0.1, 1.19, -3.8], ["Si", 2.22, 2.86, -1.69], ["Si", -2.22, -2.88, -1.69]], "-2": [["N", -0.02, -1.22, -1.54], ["N", 1.3, 1.52, -0.57], ["C", -2.81, -0.22, 1.27], ["Si", -0.45, -2.8, -1.53], ["N", -2.63, -1.42, 1.28], ["C", 2.94, -0.12, 1.4], ["N", 2.73, 1.06, 1.57], ["Si", 0.82, 2.92, -1.38], ["Si", 2.15, 2.54, 0.73], ["N", -3.02, 0.96, 1.34], ["C", 0.15, -0.18, 3.55], ["N", 0.74, 3.08, 1.71], ["N", 3.22, -1.3, 1.33], ["N", 0.17, 1.03, 3.64], ["N", -0.63, 3.66, -0.73], ["N", 0.14, -1.39, 3.54]], "-3": [["N", 0.88, -1.73, -0.1], ["N", 1.66, 1.21, 0.43], ["C", -1.44, -0.35, 1.79], ["Si", 1.47, 2.6, -0.48], ["N", -2.08, 0.7, 2.24], ["N", -1.67, -1.57, 2.18], ["Si", 0.3, -3.18, -0.54], ["C", -1.97, -0.5, -2.87], ["N", 0.11, 3.52, 0.17], ["N", -2.13, 0.7, -2.92], ["N", -2.58, 2.67, 0.19], ["N", -1.84, -1.69, -2.79], ["Si", -2.44, 2.27, 1.9], ["N", 1.54, 2.75, -2.21], ["N", -1.25, -3.64, 0.17], ["Si", -1.36, -3.15, 1.83]]}}}, "notes": {"on all the methods": ["Charges from +1 to −3 were calculated, in a supercell of 84 atoms whose images lie 10.9 Å apart. There, at one mean-value k-point, away from Γ, VASP relaxed 90 defect structures with PBEsol, and then, with r²SCAN, the best at each charge that the defect held. A relaxation stops, often at its first step in the second functional, once it is predicted to gain under 4 meV more in the first or 8 meV in the second (16 after its first step), and that gain is counted. One that runs out of steps may have up to 50 meV left. The size correction (after Kumagai and Oba) uses a static permittivity of 5.0 to 8.9 by axis. Of the structures in PBEsol, 60 began from random distortions, at charges of +1, 0, −1, −2 and −3. Where PBEsol left other forms near the best there, the lowest few were relaxed in r²SCAN too. Last, ten in PBEsol began from the best structure of a nearby charge. That stage found no clearly lower state that is counted. Afterwards the best structure was relaxed again in r²SCAN with another net moment: 2 μB at +1. Such starting structures were picked by the spins that a hybrid or a second code had found in a first pass, by close d orbitals, or by the next charge's new spin. That gave a lower state, in the first supercell by 0.10 eV at +1 (from 0 to 2 μB).", "Only the nearest neighbours are listed, so longer bonds may be left out.", "Every value leaves out spin–orbit coupling, which in r²SCAN hardly changes the host's gap.", "The host was relaxed with its symmetry kept. On a coarser k-mesh that both codes took, VASP's gap with the supercell's PAW files differs from our DFT code's in HSE06 by +0.001 eV (+0.0%), and in DD-RSH-CAM by +0.026 eV (+0.4%).", "DD-RSH-CAM's share of exact exchange comes from the electronic permittivity in r²SCAN, and wasn't made self-consistent. Fitted to the screening in the random-phase approximation on r²SCAN's bands, its inverse range is 1.31 Å⁻¹.", "The search can still miss a lower structure. In 91 settled defects of a random sample, twelve further random starting structures at each charge that they held lowered the least energy at some Fermi level by over 0.1 eV in 11, in r²SCAN's first supercell. The median of those falls was 0.4 eV (17% of the gap), and the largest 1.9 eV. Counting unstable charges too, 27 of 424 states fell by over 0.1 eV. This record's values include no such further random structures.", "To scale any error here, 0.1 eV is 1.7% of this crystal's gap in HSE06. The tests and other runs of ours that the methods' notes cite mostly used earlier builds of the programs."], "on r²SCAN": ["Aligned by the mean electrostatic potential, HSE06's valence-band top lies 0.61 eV below r²SCAN's, and its conduction-band bottom 0.23 eV above r²SCAN's, whose gap is 4.94 eV with the supercell's settings. Unless it is said below, a deep level stays put while those edges move, so its depth changes by that edge's shift.", "With r²SCAN, VASP also relaxed the states that are stable or nearly so in a larger supercell, of 168 atoms whose images lie 13.9 Å apart, and corrected them likewise. That changed their energies by −0.14 eV at +1, −0.03 eV at 0, −0.05 eV at 0 with the hole trapped, −0.01 eV at −1, −0.01 eV at −2 and +0.04 eV at −3. The results include those changes, while the structures and the relaxation that follows a capture are the first cell's. Any other charge takes the change of the nearest one that was repeated without a trapped carrier. Counting from the valence-band top, the first cell alone gave (+1/0) unsettled at 0.31 eV; (0/−1) at 2.35 eV; (−1/−2) at 4.96 eV; (−2/−3) at 5.00 eV. For the charge +1 the larger cell seems to have fallen into a lower form. Relaxed again in r²SCAN from DD-RSH-CAM's structure, the first cell reaches a like one, 0.14 eV below its earlier state. So at that charge r²SCAN's structure, orbitals and any capture are that form's, as are any single points on it, while its energy is still the larger cell's.", "At the level (0/−1) the hole is localised on and around one N (one with 1 Sb and 1 Si neighbours). Its energy is taken from the orbital that it empties, in the distorted cell with that orbital filled, since r²SCAN would spread it out, and moves with the valence-band top from r²SCAN to HSE06.", "At a charge of +1, with two unpaired electrons and 77% of the atoms' spin on two N, it has 2 N at 1.94 to 1.99 Å, where C had 2 N at 1.20 Å, and lies 1.4 Å off the site. At a charge of −1, it has 2 N at 1.92 Å, where C had 2 N at 1.20 Å, and lies 1.0 Å off the site. At a charge of −2, with one unpaired electron and 83% of the atoms' spin on one Sb and one N, it has 2 N at 1.97 to 2.08 Å, where C had 2 N at 1.20 Å, and lies 1.3 Å off the site, and one N atom has moved 1.3 Å away from the defect's site. At a charge of −3, it has 2 N at 1.94 to 2.10 Å and 1 C at 2.32 Å, where C had 2 N at 1.20 Å, and lies 1.0 Å off the site, and one N atom has moved 1.1 Å away from the defect's site. At a charge of 0 the defect has the localised hole. 33% of its orbital is on one N, with 33% on another N and 24% on one Sb nearby. The first N's bond to Si, of 1.64 Å, lengthens by 0.04 Å, and its bond to Sb, of 1.92 Å, shortens by 0.03 Å.", "By these energies the crystal can't form from N₂ at 1000 K and 1 bar (−1.03 eV for N), so, of the growths that its competing phases allow, the one that needs the least of that gas is taken, whether or not it is the best. These energies put the crystal 82 meV per atom above its competing phases of other formulas, so it is taken as level with them, which narrows the chemical potentials' range or fixes them.", "At a charge of 0 the defect can capture an electron from the conduction-band bottom, which frees 3.39 eV. The atoms then move, by 1.4 amu^½ Å in mass-weighted distance, and give 0.62 eV to phonons, so the emission peaks at 2.77 eV. Of that relaxation, 0.27 eV is the correction for the cell's size, mostly for the ions' polarisation beyond it. The motion and its forces are only those within the cell. By the forces that set off that motion, the phonons' mean energy is 86 meV, and so the Huang–Rhys factor is 7.2. That makes the band 0.54 eV wide at half its height in the cold, and 0.56 eV at 300 K. The two states' parabolas cross 3.1 eV up, which is the classical barrier to capture without light. Any error in HSE06's gap passes into these energies. Stiff modes rule the phonons' mean energy, so the Huang–Rhys factor is a lower bound. The electron is taken from its band's edge, though by this method it first traps itself in this crystal, by 1.38 eV, which would lower the zero-phonon line by as much. In our tests of an earlier version of this method in GaN, emission peaks were 0.15 to 0.9 eV too low, or 4 to 26% of its gap.", "The spin isn't settled, since in the first supercell, with no unpaired electrons the charge of +1 lies only about 0.10 eV higher than with two.", "At a charge of +1, but for the move of the valence-band top to HSE06's, holes are bound hardly more deeply than in the perfect crystal, if at all, and may lie on the host. So that charge isn't counted. By this method a hole also traps itself in the perfect crystal, by 0.30 eV, so no more than the rest of its depth binds it to the defect. Whether a charge more positive than 0 is stable isn't known, since that turns on an energy that this method can't give.", "These numbers aren't settled, and are only for information. With the Fermi level at the valence-band top, the formation energy came out at 3.10 eV at a charge of +1. Counted from the valence-band top, the runs put the level (+1/0) at 0.40 eV.", "With the Fermi level less than 0.48 eV below the conduction-band bottom its energy is below zero, so it would form until it had pushed the Fermi level back. No growth is in equilibrium with so unstable a crystal. ", "The supercell's shape and volume were held, and the strain around this Sb reaches its images, so the formation energies may be too high or too low.", "The size correction reaches 1.7 eV in the first supercell, so the energy at a charge of −3 is less sure. By this method, the last electron at a charge of −2 and −3 is bound hardly more deeply, if at all, than one that traps itself in the perfect crystal, which gains 1.38 eV with its self-interaction avoided. So it may belong or pass to the host, and those charges may not be stable. The charge −2 is stable by only 0.04 eV, which is within this method's error, so it may not be stable at all. HSE06 often makes so wide a gap too narrow, by a few tenths of an eV or, in the widest, by over 2 eV, so levels may lie further from one edge or both than is given, and one just inside the true gap may be missed. The edges' error also passes into the formation energies of charged states, and of those with a shallow or localised carrier.", "The chemical potentials rest on energies at 0 K in r²SCAN, by our DFT code, of the elements, the host and any competing phases, each relaxed within its symmetry and searched for lower magnetic states in small cells. Those phases were picked from lists of known and predicted crystals by earlier calculations and learned potentials' estimates, so one may have been missed. Unmeasured cells that seem to be only the host with a little of the guest weren't counted."], "on HSE06": ["Our DFT code then relaxed the perfect cell and eight of the defect's structures in HSE06, on the same lattice. The perfect cell's atoms moved by up to 0.01 Å, which gained 0.07 eV, and the defect's structures were given the same moves beforehand. The valence-band top and the gap of 5.78 eV are HSE06's by our DFT code for the crystal's own cell, whose atoms were relaxed likewise, but on a k-mesh and with its symmetry kept. That widened the gap by 0.01 eV.", "The study in r²SCAN has these doubts. At a charge of +1, but for the move of the valence-band top to HSE06's, holes are bound hardly more deeply than in the perfect crystal, if at all, and may lie on the host. So that charge isn't counted. By this method a hole also traps itself in the perfect crystal, by 0.30 eV, so no more than the rest of its depth binds it to the defect. Whether a charge more positive than 0 is stable isn't known, since that turns on an energy that this method can't give. The hybrid started only from its structures and what those became in the other hybrid, so a level beside a charge of +1 isn't settled here either.", "At each structure's end our DFT code searched for a lower electronic state, with the net spin free. The atoms were held in that search, so it can miss a state that is lower only once they have moved. For the states that count it found none more than 0.03 eV lower.", "At a charge of +1 the defect was also relaxed from the structure and spin that it has in DD-RSH-CAM, which gave no clearly lower state that it holds tightly.", "With r²SCAN, VASP also relaxed the states that are stable or nearly so in a larger supercell, of 168 atoms whose images lie 13.9 Å apart, and corrected them likewise. That changed their energies by −0.14 eV at +1, −0.05 eV at 0, −0.01 eV at −1, −0.01 eV at −2 and +0.04 eV at −3. HSE06 wasn't run in that cell, and its energies at those charges are given the same changes. Any other charge takes the change of the nearest one that was repeated without a trapped carrier. Where its own hole is spread and not trapped, that state takes the change of the one without it. An exception is a charge of +1, where HSE06's energy is changed by −0.03 eV instead. There the larger cell seems to have fallen into a lower form that HSE06's cell already has, and whose gain would otherwise count twice. Relaxed in r²SCAN from HSE06's structure, and corrected likewise, the first cell too ends below its earlier energy, by at least the part that is left out.", "As the Fermi level rises through the gap, the defect's charge seems to go from +1 to 0, then −1, then −2, then −3. (+1/0) isn't settled, and came out 0.65 eV above the valence-band top and 5.13 eV below the conduction-band bottom. (0/−1) lies 1.96 eV above the valence-band top and 3.82 eV below the conduction-band bottom. (−1/−2) lies 4.97 eV above the valence-band top and 0.81 eV below the conduction-band bottom. (−2/−3) lies 4.98 eV above the valence-band top and 0.80 eV below the conduction-band bottom.", "Counting from the valence-band top, the study from r²SCAN's energies, in HSE06's gap of 5.77 eV on r²SCAN's structure, has (+1/0) unsettled at 0.40 eV; (0/−1) at 2.39 eV; (−1/−2) at 4.96 eV; (−2/−3) at 5.04 eV. That study's energy at a charge of 0 isn't plain r²SCAN's, whose self-interaction tends to spread a carrier. The trapped hole's energy is taken from its orbital, as calculated in the same structure without that carrier. Not all of that study's levels are settled.", "At a charge of +1, with two unpaired electrons and 75% of the atoms' spin on two N, it has 2 N at 1.94 to 1.99 Å, where C had 2 N at 1.20 Å, and lies 1.5 Å off the site. At a charge of 0, with one unpaired electron and 71% of the atoms' spin on two N, it has 2 N at 1.94 Å, where C had 2 N at 1.20 Å, and lies 1.1 Å off the site. At a charge of −1, it has 2 N at 1.90 Å, where C had 2 N at 1.20 Å, and lies 1.0 Å off the site. At a charge of −2, with one unpaired electron and 59% of the atoms' spin on one Sb, it has 2 N at 1.95 to 2.05 Å, where C had 2 N at 1.20 Å, and lies 1.3 Å off the site, and one N atom has moved 1.3 Å away from the defect's site. At a charge of −3, it has 2 N at 1.94 to 2.09 Å and 1 C at 2.29 Å, where C had 2 N at 1.20 Å, and lies 1.0 Å off the site, and one N atom has moved 1.1 Å away from the defect's site.", "The defect's own relaxation in HSE06 gained 0.17 eV at +1, 0.02 eV at 0, 0.02 eV at −1, 0.04 eV at −2 and 0.03 eV at −3. With self-interaction taken out, the study in r²SCAN traps a hole 2.39 eV from the valence-band top, at a charge of 0. Methods can differ by half an eV or more on such a carrier, even on one structure.", "At a charge of 0 the defect can capture an electron from the conduction-band bottom, which frees 3.82 eV. The atoms then move, by 1.7 amu^½ Å in mass-weighted distance, and give 0.70 eV to phonons, so the emission peaks at 3.12 eV. Of that relaxation, 0.28 eV is the correction for the cell's size, mostly for the ions' polarisation beyond it. The motion and its forces are only those within the cell. By the forces that set off that motion, the phonons' mean energy is 93 meV, and so the Huang–Rhys factor is 7.5. That makes the band 0.60 eV wide at half its height in the cold, and 0.61 eV at 300 K. The two states' parabolas cross 3.5 eV up, which is the classical barrier to capture without light. Any error in HSE06's gap passes into these energies. Stiff modes rule the phonons' mean energy, so the Huang–Rhys factor is a lower bound. This hybrid's light, as it's calculated here, wasn't checked against measurement.", "The charge −2 is stable by only 0.01 eV, which is within this method's error, so it may not be stable at all. In the study in r²SCAN, the last electron at a charge of −2 and −3 is bound hardly more deeply, if at all, than one that traps itself in the perfect crystal, which gains 1.38 eV with its self-interaction avoided. So it may belong or pass to the host, and those charges may not be stable. HSE06 often makes so wide a gap too narrow, by a few tenths of an eV or, in the widest, by over 2 eV, so levels may lie further from one edge or both than is given, and one just inside the true gap may be missed.", "The search can miss holes that are trapped on separate anions, and the hybrid was given a further start for them only where its notes say so, on one choice of atoms. So a state with several holes may lie lower than any here, by some tenths of an eV or more, which would move or add levels on the valence band's side."], "on DD-RSH-CAM": ["Our DFT code then relaxed the perfect cell and eight of the defect's structures in DD-RSH-CAM, on the same lattice. The perfect cell's atoms moved by up to 0.05 Å, which gained 0.36 eV, and the defect's structures were given the same moves beforehand. The valence-band top and the gap of 7.46 eV are DD-RSH-CAM's by our DFT code for the crystal's own cell, whose atoms were relaxed likewise, but on a k-mesh and with its symmetry kept. That widened the gap by 0.04 eV. DD-RSH-CAM's share of exact exchange falls from 100% at short range to 30% at long range, which is the inverse of the crystal's electronic permittivity, and is half way between at 0.4 Å.", "The study in r²SCAN has these doubts. At a charge of +1, but for the move of the valence-band top to HSE06's, holes are bound hardly more deeply than in the perfect crystal, if at all, and may lie on the host. So that charge isn't counted. By this method a hole also traps itself in the perfect crystal, by 0.30 eV, so no more than the rest of its depth binds it to the defect. Whether a charge more positive than 0 is stable isn't known, since that turns on an energy that this method can't give. The hybrid started only from its structures and what those became in the other hybrid, so a level beside a charge of +1 isn't settled here either.", "At each structure's end our DFT code searched for a lower electronic state, with the net spin free. The atoms were held in that search, so it can miss a state that is lower only once they have moved. For the states that count it found none more than 0.03 eV lower.", "At a charge of +1 the defect was also relaxed from the structure and spin that it has in HSE06, which gave no clearly lower state that it holds tightly.", "With r²SCAN, VASP also relaxed the states that are stable or nearly so in a larger supercell, of 168 atoms whose images lie 13.9 Å apart, and corrected them likewise. That changed their energies by −0.14 eV at +1, −0.05 eV at 0, −0.01 eV at −1, −0.01 eV at −2 and +0.04 eV at −3. DD-RSH-CAM wasn't run in that cell, and its energies at those charges are given the same changes. Any other charge takes the change of the nearest one that was repeated without a trapped carrier. Where its own hole is spread and not trapped, that state takes the change of the one without it. An exception is a charge of +1, where DD-RSH-CAM's energy is changed by −0.03 eV instead. There the larger cell seems to have fallen into a lower form that DD-RSH-CAM's cell already has, and whose gain would otherwise count twice. Relaxed in r²SCAN from DD-RSH-CAM's structure, and corrected likewise, the first cell too ends below its earlier energy, by at least the part that is left out.", "As the Fermi level rises through the gap, the defect's charge seems to go from +1 to 0, then −1, then −3. (+1/0) isn't settled, and came out 1.61 eV above the valence-band top and 5.85 eV below the conduction-band bottom. (0/−1) lies 3.06 eV above the valence-band top and 4.39 eV below the conduction-band bottom. (−1/−3) lies 6.04 eV above the valence-band top and 1.42 eV below the conduction-band bottom. It takes more than one electron at once (negative U), and there the charge −2 lies 0.10 eV higher.", "Counting from the valence-band top, the study from r²SCAN's energies, in HSE06's gap of 5.8 eV, has (+1/0) unsettled at 0.40 eV; (0/−1) at 2.39 eV; (−1/−2) at 4.96 eV; (−2/−3) at 5.04 eV. That puts (0/−1) 3.39 eV, (−1/−2) 0.81 eV and (−2/−3) 0.73 eV below HSE06's conduction-band bottom. That study's energy at a charge of 0 isn't plain r²SCAN's, whose self-interaction tends to spread a carrier. The trapped hole's energy is taken from its orbital, as calculated in the same structure without that carrier. Not all of that study's levels are settled.", "At a charge of +1, with two unpaired electrons and 80% of the atoms' spin on two N, it has 2 N at 1.93 to 1.99 Å, where C had 2 N at 1.19 Å, and lies 1.4 Å off the site. At a charge of 0, with one unpaired electron and 85% of the atoms' spin on two N and one Sb, it has 2 N at 1.93 Å, where C had 2 N at 1.19 Å, and lies 1.0 Å off the site. At a charge of −1, it has 2 N at 1.88 Å, where C had 2 N at 1.19 Å, and lies 0.9 Å off the site. At a charge of −3, it has 2 N at 1.92 to 2.07 Å and 1 C at 2.27 Å, where C had 2 N at 1.19 Å, and lies 1.0 Å off the site, and one N atom has moved 1.1 Å away from the defect's site.", "The defect's own relaxation in DD-RSH-CAM gained 0.36 eV at +1, 0.11 eV at 0, 0.12 eV at −1, 0.24 eV at −2 and 0.19 eV at −3. With self-interaction taken out, the study in r²SCAN traps a hole 2.39 eV from the valence-band top, at a charge of 0. Methods can differ by half an eV or more on such a carrier, even on one structure.", "At a charge of 0 the defect can capture an electron from the conduction-band bottom, which frees 4.39 eV. The atoms then move, by 1.6 amu^½ Å in mass-weighted distance, and give 0.77 eV to phonons, so the emission peaks at 3.63 eV. Of that relaxation, 0.28 eV is the correction for the cell's size, mostly for the ions' polarisation beyond it. The motion and its forces are only those within the cell. By the forces that set off that motion, the phonons' mean energy is 96 meV, and so the Huang–Rhys factor is 8.0. That makes the band 0.64 eV wide at half its height in the cold, and 0.65 eV at 300 K. The two states' parabolas cross 4.3 eV up, which is the classical barrier to capture without light. Any error in DD-RSH-CAM's gap passes into these energies. Stiff modes rule the phonons' mean energy, so the Huang–Rhys factor is a lower bound. This hybrid's light, as it's calculated here, wasn't checked against measurement.", "In the study in r²SCAN, the last electron at a charge of −3 is bound hardly more deeply, if at all, than one that traps itself in the perfect crystal, which gains 1.38 eV with its self-interaction avoided. So it may belong or pass to the host, and that charge may not be stable.", "The search can miss holes that are trapped on separate anions, and the hybrid was given a further start for them only where its notes say so, on one choice of atoms. So a state with several holes may lie lower than any here, by some tenths of an eV or more, which would move or add levels on the valence band's side."]}, "run_times": ["HSE06 single point, with a search for lower states, in our DFT code, 2 runs (84 atoms): 115 to 262 s each on 8 vCPUs (AMD EPYC).", "HSE06 relaxation, with a search for lower states, in our DFT code, 10 runs (84 atoms): 236 to 2,465 s each on 8 vCPUs (AMD EPYC, Intel Xeon).", "HSE06 band edges of the host in our DFT code (14 atoms): 15 s on 16 vCPUs (AMD EPYC).", "HSE06 relaxation of the host's own cell in our DFT code (14 atoms): 46 s on 8 vCPUs (Intel Xeon).", "HSE06 band edges of the host in our DFT code (14 atoms): 40 s on 8 vCPUs (AMD EPYC).", "DD-RSH-CAM single point, with a search for lower states, in our DFT code, 2 runs (84 atoms): 120 to 283 s each on 8 vCPUs (AMD EPYC).", "DD-RSH-CAM relaxation, with a search for lower states, in our DFT code, 10 runs (84 atoms): 471 to 4,196 s each on 8 vCPUs (AMD EPYC, Intel Xeon).", "DD-RSH-CAM band edges of the host in our DFT code (14 atoms): 22 s on 16 vCPUs (AMD EPYC).", "DD-RSH-CAM relaxation of the host's own cell in our DFT code (14 atoms): 86 s on 8 vCPUs (AMD EPYC).", "DD-RSH-CAM band edges of the host in our DFT code (14 atoms): 120 s on 8 vCPUs (Intel Xeon).", "HSE06 single point of a reference in our DFT code, 2 runs (2 to 4 atoms): 26 to 39 s each on 8 vCPUs (AMD EPYC).", "r²SCAN single point, with a search for lower states, in our DFT code, 6 runs (84 atoms): 35 to 397 s each on 8 vCPUs (AMD EPYC, Intel Xeon).", "r²SCAN single point of a reference in our DFT code, 2 runs (2 to 4 atoms): 4 to 6 s each on 8 vCPUs (AMD EPYC).", "G₀W₀ of the host in our DFT code (14 atoms): 20 s on 16 vCPUs (Intel Xeon).", "G₀W₀ of a doped supercell in our DFT code, 2 runs (84 atoms): 61 to 98 s each on 16 vCPUs (AMD EPYC, Intel Xeon)."]}